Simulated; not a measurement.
{"formula": "Sr2RhF8", "space_group": "C2/m", "property": "relaxed structure and formation energy", "method": {"name": "r²SCAN", "program": "dft", "known_error": "On oxides and halides in our tests, it missed measured formation enthalpies by 0.07 eV per atom and volumes by 1% on average. Its competing phases and elements may have used any of our builds. Put on one zero, their energies agreed within 0.13 meV per atom in nine of ten, but about one magnetic run in fifty ended in another state."}, "notes": ["A learned potential took the relaxation's first steps, and DFT finished it. No distortion of lower symmetry was looked for, except any that an order of spins or orbitals brings, so the crystal may be unstable against one.", "The hull is built from a list of measured and predicted phases of these elements, in the same method. Most of those were relaxed by a learned potential and then loosely by DFT, which in a few left the potential's cell as it was.", "In our tests the cohesive energies of 22 transition metals missed by 0.4 eV per atom on average, and a compound carries its elements' errors in proportion.", "A label such as F1 counts that element's sites, in the structure's order.", "The formation energy is relative to fcc Sr (ferromagnetic in r²SCAN, unlike the real metal; the moments lower that metal by about 8 meV per Sr atom), fcc Rh and F₂ molecules.", "Our list of phases has no other structure of this formula, so none was compared.", "Its gap is called direct or indirect in the zone of the magnetic cell, which is twice as large as the crystal's primitive cell and folds its bands.", "The calculation leaves out spin–orbit coupling, which is strong on Rh, and can change or remove the moments, and with them the order and any gap.", "r²SCAN can choose the wrong magnetic order, or give one to a crystal that really has none."], "caution": "Some of these results are doubtful; see the notes after them.", "structure": {"cell": {"a": 10.079, "b": 7.609, "c": 4.692, "beta": 110.11}, "sites": [["Sr", "4i", 0.3386, 0, 0.6388], ["Rh", "2a", 0, 0, 0], ["F", "4i", 0.1143, 0, 0.758], ["F", "4i", 0.4088, 0, 0.1903], ["F", "8j", 0.1264, 0.1749, 0.2542]], "relaxed_in": "r²SCAN", "before_relaxation": {"source": "a calculated one from the Alexandria database", "space_group": "C2/m", "cell": {"a": 10.222, "b": 7.722, "c": 4.762, "beta": 110.17}, "sites": [["Sr", "4i", 0.3401, 0, 0.6403], ["Rh", "2a", 0, 0, 0], ["F", "4i", 0.1158, 0, 0.7602], ["F", "4i", 0.4092, 0, 0.1909], ["F", "8j", 0.1271, 0.1746, 0.258]]}}, "values": {"formation_energy_eV_per_atom": -3.113, "energy_above_hull_meV_per_atom": 19, "cohesive_energy_eV_per_atom": 4.57, "band_gap_eV": 0.45, "gap_is_direct": false, "least_direct_gap_eV": 0.48, "density_g_per_cm3": 4.23, "volume_Å3_per_atom": 15.36, "magnetic_order": "antiferromagnetic", "kind_of_order_is_decided_in_this_method": true, "net_moment_μB_per_formula_unit": 0.0, "dimensions_of_bonding": 3, "is_polar": false, "nearest_neighbours_Å": {"Rh–F": 1.88, "Sr–F": 2.39}, "neighbours": {"Sr": "8 F at 2.39 to 2.64 Å [SrF₈ triangular dodecahedron]", "Rh": "6 F (2 at 1.88 and 4 at 1.94 Å) [RhF₆ octahedron, angles 87 to 93°]", "F1": "1 Rh at 1.88 Å and 1 Sr at 2.51 Å", "F2": "3 Sr (1 at 2.39 and 2 at 2.44 Å)", "F3": "1 Rh at 1.94 Å and 2 Sr at 2.52 and 2.64 Å"}, "shortest_distances_of_other_pairs_Å": {"Sr–Rh": 3.69, "Sr–Sr": 3.81}, "lowest_mixture_of_other_formulas": [{"formula": "SrRhF6", "space_group": "R-3", "share_of_atoms": 0.727, "formation_energy_eV_per_atom": -2.717, "structure_is_by_analogy": true}, {"formula": "SrF2", "space_group": "Fm-3m", "share_of_atoms": 0.273, "formation_energy_eV_per_atom": -4.24, "structure_is_from": "the Materials Project"}], "energy_above_that_mixture_meV_per_atom": 19}, "notes_on_the_results": {"notes": ["Through its 8 F, Sr shares edges with 4 Sr and 1 Rh, and corners with 2 Sr and 3 Rh. Through its 6 F, Rh shares edges with 2 Sr, and corners with 6 Sr.", "The relaxed crystal is itself among the listed phases, one from Alexandria.", "Without a U, the gap in r²SCAN of a compound with moments on an open d shell can be several times too narrow."]}, "run_times": {"relaxation_and_ground_state": ["The learned potential PET-MAD, first guess at the structure, which DFT may not use (11 atoms): 11 s on 4 vCPUs (AMD EPYC).", "r²SCAN single point, 6 runs (11 atoms): from 7 s (126 k-points, light settings) to 13 s (144 k-points, spin-polarised, light settings) on 4 vCPUs (AMD EPYC), summing to 60 s.", "r²SCAN single point, 8 runs (spin-polarised): from 8 s (22 atoms, 63 k-points, light settings) to 25 s (22 atoms, 128 k-points) on 16 vCPUs (AMD EPYC), summing to 99 s.", "r²SCAN relaxation (11 atoms, 126 k-points, spin-polarised, 6 steps): 11 s on 16 vCPUs (AMD EPYC).", "r²SCAN single point with band energies, 2 runs (22 atoms, 128 k-points, spin-polarised): 14 s (bands at 33 k-points) and 44 s (bands at 114 k-points) on 16 vCPUs (AMD EPYC).", "Together these used 50 vCPU-minutes."]}}